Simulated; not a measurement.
{"formula": "Pt2Cu5", "space_group": "C2/c", "property": "relaxed structure and formation energy", "method": {"name": "r²SCAN", "program": "our DFT code", "known_error": "On alloys and other crystals with few anions or none in our tests, it missed measured formation enthalpies by 0.05 eV per atom and volumes by 1.5% on average. Its competing phases and elements may have used any of our builds. Put on one zero, their energies agreed within 0.13 meV per atom in nine of ten, but about one magnetic run in fifty ended in another state."}, "notes": ["A learned potential took the relaxation's first steps, and DFT finished it. No distortion of lower symmetry was looked for, except any that an order of spins or orbitals brings, so the crystal may be unstable against one.", "The values with spin–orbit coupling rest on a further run, with no atom moved. All the others leave it out. In our tests on six compounds, our DFT code and VASP differed by 0.01 eV per atom on average in the coupling's effect on the formation energy.", "The hull is built from a list of measured and predicted phases of these elements, in the same method. Most of those were relaxed by a learned potential and then loosely by DFT, which in a few left the potential's cell as it was.", "In our tests the cohesive energies of 22 transition metals missed by 0.4 eV per atom on average, and a compound carries its elements' errors in proportion.", "The states at the Fermi level are averaged over about 0.1 eV.", "A label such as Cu1 counts that element's sites, in the structure's order.", "The formation energy is relative to fcc Pt and fcc Cu."], "values": {"formation_energy_eV_per_atom": -0.119, "energy_above_hull_meV_per_atom": 45, "cohesive_energy_eV_per_atom": 4.52, "band_gap_eV": 0.0, "states_at_fermi_level_per_eV_per_atom": 0.32, "unenhanced_sommerfeld_coefficient_mJ_per_K2_per_mol_of_atoms": 0.75, "density_g_per_cm3": 13.22, "volume_Å3_per_atom": 12.71, "magnetic_order": "none", "formation_energy_with_spin_orbit_eV_per_atom": -0.108, "band_gap_with_spin_orbit_eV": 0.0, "states_at_fermi_level_with_spin_orbit_per_eV_per_atom": 0.34, "dimensions_of_bonding": 3, "is_polar": false, "nearest_neighbours_Å": {"Cu–Cu": 2.51, "Pt–Cu": 2.56}, "neighbours": {"Pt": "10 Cu at 2.56 to 2.72 Å and 2 Pt at 2.74 and 2.75 Å [anticuboctahedron]", "Cu1": "6 Pt (2 at 2.60, 2 at 2.62 and 2 at 2.64 Å) and 6 Cu (2 at 2.62, 2 at 2.67 and 2 at 2.69 Å) [anticuboctahedron]", "Cu2": "8 Cu at 2.51 to 2.69 Å and 4 Pt at 2.56 to 2.72 Å [anticuboctahedron]", "Cu3": "9 Cu at 2.56 to 2.70 Å and 3 Pt (1 at 2.57, 1 at 2.60 and 1 at 2.62 Å) [anticuboctahedron]"}, "lowest_mixture_of_other_formulas": [{"formula": "PtCu3", "space_group": "P4/mmm", "share_of_atoms": 0.857, "formation_energy_eV_per_atom": -0.16, "structure_is_by_analogy": true}, {"formula": "PtCu", "space_group": "R-3m", "share_of_atoms": 0.143, "formation_energy_eV_per_atom": -0.184, "structure_is_from": "the Materials Project"}], "energy_above_that_mixture_meV_per_atom": 45}, "structure": {"cell": {"a": 11.684, "b": 4.47, "c": 6.821, "beta": 92.86}, "sites": [["Pt", "8f", 0.0766, 0.1786, 0.1048], ["Cu", "4e", 0, 0.6744, 0.25], ["Cu", "8f", 0.1478, 0.3282, 0.463], ["Cu", "8f", 0.2145, 0.169, 0.8165]], "relaxed_in": "r²SCAN", "before_relaxation": {"source": "a calculated one from the Alexandria database", "space_group": "C2/c", "cell": {"a": 11.867, "b": 4.526, "c": 6.867, "beta": 92.68}, "sites": [["Pt", "8f", 0.0765, 0.1763, 0.1052], ["Cu", "4e", 0, 0.6728, 0.25], ["Cu", "8f", 0.1472, 0.3295, 0.4634], ["Cu", "8f", 0.2149, 0.1677, 0.8172]]}}, "notes_on_the_results": {"notes": ["Another structure of this formula, one from Alexandria in space group C2/m, lies 9 meV per atom below the crystal. That structure has a formation energy of −0.128 eV per atom and 12.7 Å³ per atom, and is listed with 7 atoms in its primitive cell. On its own mesh of k-points, that structure's gap is zero in r²SCAN.", "No lower state came from starting with parallel spins."]}, "run_times": {"relaxation_and_ground_state": ["The learned potential PET-MAD, first guess at the structure, which DFT may not use (14 atoms): 13 s on 4 vCPUs (AMD EPYC).", "Our DFT code, r²SCAN single point, 2 runs (14 atoms): 20 s (50 k-points, spin-polarised) and 32 s (200 k-points, light settings) on 4 vCPUs (Intel Xeon).", "Our DFT code, r²SCAN single point, 3 runs (14 atoms): from 13 s (200 k-points, spin-polarised, light settings) to 33 s (576 k-points) on 16 vCPUs (Intel Xeon), summing to 63 s.", "Our DFT code, r²SCAN relaxation (14 atoms, 240 k-points, 5 steps): 20 s on 16 vCPUs (Intel Xeon).", "Our DFT code, r²SCAN single point with band energies (14 atoms, 288 k-points, bands at 320 k-points): 40 s on 16 vCPUs (Intel Xeon).", "Our DFT code, r²SCAN single point with density of states (14 atoms, 144 k-points, 1,152-point k-mesh for the density of states): 40 s on 16 vCPUs (Intel Xeon).", "Our DFT code, r²SCAN+SOC single point with density of states (14 atoms, 144 k-points, 1,152-point k-mesh for the density of states): 2.2 min on 16 vCPUs (Intel Xeon).", "Together these used 83 vCPU-minutes."]}}